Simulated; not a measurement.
{"formula": "Ho2CuB4O10", "space_group": "P2_1/c", "property": "orbital make-up of the electronic states", "method": {"name": "r²SCAN+U (U = 3 eV on Cu), with Löwdin's projections of the states", "program": "our DFT code", "known_error": "In our tests on eleven compounds of Cr to Ni, VASP's U, which acts on other orbitals than our DFT code's, gave the d states 1 to 9 points more of the valence edge, in one made the lowest empty state another band's, and moved the d states' centre up by up to 0.4 eV and the anion's p down by up to 0.6 in the five where those were compared, while another choice of orbitals often changes a share by 10 to 60% of itself."}, "notes": ["Our DFT code projects the states on free atoms' orbitals, made orthogonal by Löwdin's method, and our own script averages over energy, so counts and shares are approximate.", "A shell's centre is the mean energy of the middle 80% of its filled states, over all its element's atoms, and its marks are the means around their 10% and 90% points. Its count includes its share of the bonds, so a formally empty shell has one too.", "What a shell has below the lowest energy that is counted, as in the 2s bands of N, O and F, is left out, so its count can be short.", "Energies are from the valence-band top, and states are counted down to −12 eV. A shell may have gaps between its marks, so its centre is a mean and needn't be a level. Weight in a distant band can pull a mark far out, and the centre too.", "The U lowers the filled states of the shell that it acts on and raises the empty ones, so these figures depend on its size.", "The shares of the highest filled and the lowest empty state are means over any states that are degenerate with them. Those within 0.3 eV can differ, since a flatter band nearby can outweigh that state.", "The rest of the states lies in shells that aren't named, such as most elements' outer s, or in no orbital, as between the atoms. Most metals' empty p shells aren't projected on, so their neighbours' counts and shares take in part of that weight.", "The d shell of Ho is wide enough to take in part of the neighbours' states, so its weight in the filled states can be too high.", "The remaining notes are on the crystal's structure and ground state.", "Ho is calculated as trivalent, with its 4f electrons held in the core, so their moment and levels are left out. Its PAW file is pslibrary's, regenerated with an added f projector that was set by agreement with VASP.", "In our tests on ten oxides and oxychlorides of divalent Cu, the gap in r²SCAN with a U missed measured ones by 0.4 eV on average, and was from 1.0 too narrow to 0.4 too wide.", "r²SCAN+U can choose the wrong magnetic order, or give one to a crystal that really has none."], "caution": "The crystal's structure or ground state is in some doubt; see the notes after the results.", "values": {"filled_shells": {"Ho 5d": {"electrons_per_atom": 1.2, "centre_eV": -3.39, "lower_mark_eV": -6.5, "upper_mark_eV": -1.2}, "Cu 3d": {"electrons_per_atom": 9.2, "centre_eV": -3.44, "lower_mark_eV": -5.7, "upper_mark_eV": -1.4}, "B 2p": {"electrons_per_atom": 1.0, "centre_eV": -5.77, "lower_mark_eV": -8.1, "upper_mark_eV": -3.2}, "O 2p": {"electrons_per_atom": 4.9, "centre_eV": -3.43, "lower_mark_eV": -7.2, "upper_mark_eV": -0.8}}, "shares_within_0.3_eV_of_the_valence_band_top_percent": {"O 2p": 77, "Cu 3d": 19, "Ho 5d": 1, "the rest": 2}, "shares_within_0.3_eV_of_the_conduction_band_bottom_percent": {"Cu 3d": 66, "O 2p": 28, "B 2p": 1, "Ho 5d": 1, "the rest": 4}, "shares_of_the_highest_filled_state_percent": {"O 2p": 77, "Cu 3d": 20, "Ho 5d": 1, "the rest": 2}, "shares_of_the_lowest_empty_state_percent": {"Cu 3d": 67, "O 2p": 27, "B 2p": 1, "the rest": 5}, "other_spins_edge_below_the_valence_band_top_eV": 0.12, "other_spins_edge_above_the_conduction_band_bottom_eV": 3.33, "top_and_bottom_have_opposite_spins": false}, "structure": {"cell": {"a": 4.543, "b": 7.223, "c": 9.3, "beta": 90.45}, "sites": [["Ho", "4e", 0.003, 0.1038, 0.6657], ["Cu", "2a", 0, 0, 0], ["B", "4e", 0.4634, 0.7326, 0.0815], ["B", "4e", 0.4697, 0.0978, 0.1614], ["O", "4e", 0.2155, 0.5902, 0.3355], ["O", "4e", 0.2332, 0.6107, 0.0419], ["O", "4e", 0.3226, 0.5884, 0.6386], ["O", "4e", 0.3388, 0.1662, 0.2992], ["O", "4e", 0.3529, 0.2195, 0.0454]], "relaxed_in": "r²SCAN+U (U = 3 eV on Cu)", "starting_structure": "a measured one from the Crystallography Open Database"}, "ground_state": {"method": "r²SCAN+U", "program": "our DFT code", "energy_above_hull_meV_per_atom": 0, "magnetic_order_without_4f_moments": "ferromagnetic", "kind_of_order_is_decided_in_this_method": false}, "notes_on_the_results": {"notes": ["The remaining notes are on the crystal's structure and ground state.", "The magnetic order is undecided, since the lowest states are too close to rank with confidence.", "The electrons with a U may settle in several states, and this is the lowest that a search found in this cell."]}, "run_times": {"this_property": ["Our DFT code, r²SCAN+U single point with density of states (34 atoms, 72 k-points, 576-point k-mesh for the density of states, spin-polarised): 1.8 min on 16 vCPUs (AMD EPYC)."]}}